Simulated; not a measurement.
{"formula": "Rb3Y3SnS8", "space_group": "R-3m", "property": "orbital make-up of the electronic states", "method": {"name": "r²SCAN+rVV10, with Löwdin's projections of the states", "program": "our DFT code", "known_error": "In our tests on 61 crystals, our DFT code and VASP agreed within 0.05 eV on a centre and 1 point on a share nine times in ten, but another choice of orbitals often changes a share by 10 to 60% of itself, and typically moves a centre by 0.1 eV, or by 0.3 for an early metal's d and 0.7 for a metal's p."}, "notes": ["Our DFT code projects the states on free atoms' orbitals, made orthogonal by Löwdin's method, and our own script averages over energy, so counts and shares are approximate.", "A shell's centre is the mean energy of the middle 80% of its filled states, over all its element's atoms, and its marks are the means around their 10% and 90% points. Its count includes its share of the bonds, so a formally empty shell has one too.", "Energies are from the valence-band top, and states are counted down to −17 eV. A shell may have gaps between its marks, so its centre is a mean and needn't be a level. Weight in a distant band can pull a mark far out, and the centre too.", "The shares of the highest filled and the lowest empty state are means over any states that are degenerate with them. Those within 0.3 eV can differ, since a flatter band nearby can outweigh that state.", "The rest of the states lies in shells that aren't named, such as most elements' outer s, or in no orbital, as between the atoms. Most metals' empty p shells aren't projected on, so their neighbours' counts and shares take in part of that weight.", "The d shell of Y is wide enough to take in part of the neighbours' states, so its weight in the filled states can be too high.", "These states are calculated without spin–orbit coupling, which would split Rb 4p and Sn 5p."], "caution": "The crystal's structure or ground state is in some doubt; see the notes after the results.", "values": {"filled_shells": {"Rb 4p": {"electrons_per_atom": 6.0, "centre_eV": -10.04, "lower_mark_eV": -10.6, "upper_mark_eV": -9.8}, "Y 4d": {"electrons_per_atom": 1.7, "centre_eV": null, "lower_mark_eV": null, "upper_mark_eV": -1.0}, "Sn 5s": {"electrons_per_atom": 1.2, "centre_eV": -7.19, "lower_mark_eV": -12.4, "upper_mark_eV": -5.9}, "Sn 5p": {"electrons_per_atom": 1.9, "centre_eV": null, "lower_mark_eV": null, "upper_mark_eV": -2.4}, "S 3p": {"electrons_per_atom": 4.9, "centre_eV": -1.43, "lower_mark_eV": -3.0, "upper_mark_eV": -0.4}}, "shares_within_0.3_eV_of_the_valence_band_top_percent": {"S 3p": 96, "Y 4d": 2, "the rest": 2}, "shares_within_0.3_eV_of_the_conduction_band_bottom_percent": {"Y 4d": 34, "Sn 5s": 32, "S 3p": 25, "the rest": 9}, "shares_of_the_highest_filled_state_percent": {"S 3p": 98, "the rest": 2}, "shares_of_the_lowest_empty_state_percent": {"Y 4d": 34, "Sn 5s": 32, "S 3p": 22, "the rest": 12}}, "structure": {"cell": {"a": 7.922, "c": 23.288}, "sites": [["Rb", "9d", 0.5, 0, 0.5], ["Y", "9e", 0.5, 0, 0], ["Sn", "3a", 0, 0, 0], ["S", "6c", 0, 0, 0.2694], ["S", "18h", 0.1583, 0.8417, 0.0623]], "relaxed_in": "r²SCAN+rVV10", "starting_structure": "a calculated one from the Alexandria database"}, "ground_state": {"method": "r²SCAN+rVV10", "program": "our DFT code", "energy_above_hull_meV_per_atom": 21, "magnetic_order": "none"}, "notes_on_the_results": {"notes": ["Part of Y 4d lies far down, among the s bands, which pull its lower mark down to −11.3 eV, and can pull its centre too, which comes out at −2.92 eV, so neither is given as a value.", "Part of Sn 5p lies far down, among the s bands, which pull its lower mark down to −11.6 eV, and can pull its centre too, which comes out at −5.25 eV, so neither is given as a value.", "The highest energy at which Rb 4p holds most of the states is −9.66 eV, and the next band begins 3.45 eV above that.", "The remaining notes are on the crystal's structure and ground state.", "At its size, the gap in r²SCAN+rVV10 is typically 20 to 40% too narrow, by our tests, and can be under half the real one."]}, "run_times": {"this_property": ["Our DFT code, r²SCAN+rVV10 single point with density of states (15 atoms, 4×4×4 k-mesh, 9×9×9 k-mesh for the density of states): 36 s on 16 vCPUs (Intel Xeon)."]}}